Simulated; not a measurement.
{"step": "tmeda* → CH3N(CH3)CH2CHN(CH3)CH3* + H*", "abbreviations": {"tmeda": "tetramethylethylenediamine, C6H16N2"}, "face": "CoAl(110)", "about": "Part of a network of reactions for the thermal atomic layer deposition of CoAl on itself. The slab was cut from the crystal at rev-vdW-DF2's lattice (a = 2.839 Å), and is 6.2 Å thick, with its lowest 50% of atoms held and Al and Co outermost. It's the face that NiAl and RhAl have lowest in rev-vdW-DF2, and its surface energy is 5% above that of CoAl's own lowest, (210), at the middle of the film's range of chemical potentials. In rev-vdW-DF2's tests of this slab with Cl, CO and an adatom, a finer k-mesh than the energies' moved an energy of adsorption by up to 0.02 eV (0.8%), a wider cell (where the site was the same) by 0.006 eV (0.3%), and more held layers by 0.04 eV (1.9%), where the percentages are of those energies' mean size. The clean slab has no moment in rev-vdW-DF2, but r²SCAN+rVV10 has a magnetic state that is 41 meV an atom lower, which isn't used.", "method": "Plane-wave PAW DFT in our DFT code. rev-vdW-DF2 made the structures and vibrations, from starts that learned potentials proposed, and r²SCAN+rVV10, optB88-vdW and RPBE are single points on those structures. optB88-vdW is close kin to rev-vdW-DF2, so their agreement shows little, and RPBE has no dispersion, so it binds large fragments too weakly. A star marks what is adsorbed. Each fragment is alone in its cell on a clean face, where a film that grows is crowded and rough. Energies are electronic, with no zero-point energy unless they say so. The slab is Al32Co32, with its lowest 32 atoms held, in a cell of 0.91 nm² by 22.5 Å, with a dipole correction. Its k-mesh is 2×2 shifted for structures and 3×3 shifted for energies, which are extrapolated from a Gaussian smearing of 0.2 eV. Each energy had a search for lower electronic states. rev-vdW-DF2's also tested for a magnet, and the other methods have spin only where it found one. Wavenumbers are with the slab held still, so by the reduced mass the stretch of a bond to one of its atoms is too low, by up to about half where that atom is much the lighter. Reactants and products are each at their lowest found, and apart, from runs that aren't among those timed here. Free molecules and solids were relaxed in rev-vdW-DF2 too, in cells and meshes of their own, and each method has one cutoff for them and the slab. Atoms count as bonded within 1.22 times the sum of their covalent radii plus 0.1 Å, and hollows of different stacking aren't told apart.", "search": "The learned potential PET-MAD began 18 scans and 40 guesses with the bonds half made, and refined the lowest, which it also tried at 24 other places. Another learned potential climbed from 32 copies of the lowest tops. DFT tried 3 of the lowest paths, and a lower one may exist. Moves between sites and conformers are taken to be faster than the step. One calculator jumped between all these structures, which is the likely cause of any warning on its trajectory's energy.", "known_errors": ["Against 15 barriers of small molecules on Ru, Rh, Ir and NiAl, derived from measurements (three are those of functionals that match molecular beams, one of them RPBE), the mean absolute error was 0.41 eV (46% of the mean size) in rev-vdW-DF2, 0.50 (55%) in r²SCAN+rVV10, 0.35 (39%) in optB88-vdW and 0.16 (18%) in RPBE. On average rev-vdW-DF2 put the 7 from the gas 0.56 eV (77%) too low, the 5 splittings on the surface 0.29 eV (31%) too low and the 3 recombinations 0.28 eV (22%) too high. In rev-vdW-DF2, 29 differences between them of over 0.2 eV (0.87 on average) were 58% off, and 86% had the right sign. So rev-vdW-DF2 missed our pass mark (0.2 eV and 25%, with differences under 50% off and 85% right in sign). RPBE met it. Trends between faces are barely tested. No measured case had a halogen, a precursor or a large ligand, or was on Mo or a silicide.", "A random 162 steps were searched again on PET-MAD alone, about three times as hard and from another seed. In rev-vdW-DF2 its top was over 0.1 eV lower (about 14% of a typical barrier) in 24, and that much higher in 11. Only 10 of the lower ones were converged saddles that lead to the products, and those were at most 0.5 eV lower.", "As a test of the program alone, VASP made r²SCAN+rVV10 single points on the same structures for 1099 steps of smaller fragments without spin. Its barriers differed from our DFT code's by a mean 0.004 eV (0.6% of their mean size), and by at most 0.03."], "outcome": "The top is a saddle that was converged on DFT's forces, with a negative curvature along its mode. DFT relaxations from its two sides gave the structures before and after it. Those could stop at 0.05 eV/Å, so either may be a shelf and no true minimum.", "top_above_the_reactants_eV": {"rev-vdW-DF2": 0.58, "r²SCAN+rVV10": 0.34, "optB88-vdW": 0.73, "RPBE": 0.73, "range": "0.39 eV, 66% of their mean size (0.39 eV without RPBE)"}, "top_above_the_free_molecule_eV": {"rev-vdW-DF2": -0.78, "r²SCAN+rVV10": -1.06, "optB88-vdW": -0.75, "RPBE": 0.98, "range": "2.04 eV, 229% of their mean size (0.31 eV without RPBE)", "signs": "differ, but only by RPBE's"}, "reaction_energy_eV": {"rev-vdW-DF2": -0.57, "r²SCAN+rVV10": -0.8, "optB88-vdW": -0.39, "RPBE": -0.23, "range": "0.57 eV, 115% of their mean size (0.41 eV without RPBE)", "signs": "agree"}, "rates": {"about": "By transition-state theory, at kT/h over the highest in free energy of the top and the two sides, with no tunnelling, diffusion or count of equivalent paths. Where two fragments meet, a constant is per site, and is to be multiplied by both coverages. The adsorbate's atoms vibrate harmonically on a rigid slab, with imaginary modes and those under 50 cm⁻¹ raised to that, which understates the entropy of what is loosely bound.", "°C": [200, 300, 400], "forward": {"rev-vdW-DF2_zero_point_change_to_the_top_eV": -0.18, "rev-vdW-DF2_prefactor_over_the_top_at_300_°C_per_s": "8.3e+12", "log10_rate_constant_per_s": {"rev-vdW-DF2": [8.5, 9.4, 10.0], "r²SCAN+rVV10": [11.0, 11.4, 11.7], "optB88-vdW": [6.9, 8.0, 8.8], "RPBE": [7.0, 8.1, 8.9], "range": [4.1, 3.4, 2.9], "range_without_RPBE": [4.1, 3.4, 2.9]}}, "backward": {"rev-vdW-DF2_zero_point_change_to_the_top_eV": 0.01, "rev-vdW-DF2_prefactor_over_the_top_at_300_°C_per_s": "2.8e+13", "log10_rate_constant_per_s": {"rev-vdW-DF2": [1.0, 3.2, 4.8], "r²SCAN+rVV10": [1.1, 3.3, 4.8], "optB88-vdW": [1.2, 3.4, 4.9], "RPBE": [3.0, 4.9, 6.2], "range": [2.0, 1.7, 1.4], "range_without_RPBE": [0.2, 0.2, 0.1]}}, "from_the_gas": {"about": "Of an ideal gas that is trapped at every collision, and then either leaves or takes this step, on 15 sites a nm².", "collisions_per_site_and_s_at_10_Pa": [7500.0, 6800.0, 6300.0], "log10_chance_per_collision": {"rev-vdW-DF2": [0.0, 0.0, -0.1], "r²SCAN+rVV10": [0.0, 0.0, 0.0], "optB88-vdW": [0.0, 0.0, -0.1], "RPBE": [-15.4, -13.6, -12.3], "range": [15.4, 13.6, 12.3], "range_without_RPBE": [0.0, 0.0, 0.1]}}}, "in_rev-vdW-DF2": {"apart": {"tmeda*": "N to 1 Al (×2)", "CH3N(CH3)CH2CHN(CH3)CH3*": "N to 1 Al (×2); C to 1 Al and 2 Co; H to 1 Co", "H*": "H to 2 Co"}, "along_the_path": {"before": {"eV_against_the_top_on_the_structures_mesh": -0.43, "parting_C13–H14_Å": 1.17, "bonded": "N to 1 Co; H to 1 Co"}, "top": {"eV_against_the_top_on_the_structures_mesh": 0.0, "parting_C13–H14_Å": 1.69, "bonded": "N to 1 Co; C to 1 Co; H to 1 Al and 1 Co"}, "after": {"eV_against_the_top_on_the_structures_mesh": -0.08, "parting_C13–H14_Å": 2.11, "bonded": "N to 1 Co; C to 1 Co; H to 1 Al and 1 Co"}}, "at_the_top": {"bonds_to_the_slab_Å": {"N5–Co(s)": [2.22], "C13–Co(s)": [2.37], "H14–Co(s)": [1.51], "H14–Al(s)": [2.01]}, "own_bonds_Å": {"C1–N5": 1.49, "N5–C6": 1.49, "N5–C10": 1.49, "C10–C13": 1.52, "C13–N16": 1.42, "N16–C17": 1.44, "N16–C21": 1.45}, "bader_charge_e": -0.26, "bader_charges_e": {"C1": 0.28, "N5": -0.91, "C6": 0.28, "C10": 0.3, "C13": 0.28, "N16": -1.0, "C17": 0.33, "C21": 0.33}, "work_function_eV": {"clean": 5.0, "with_it": 3.31}, "d_band_centre_of_the_bonded_atoms_when_clean_eV": -0.72, "largest_move_of_a_slab_atom_Å": 0.26, "wavenumbers_cm-1": "515i 61 80 82 103 128 159 165 203 215 239 275 304 320 326 353 370 419 440 482 484 549 575 804 829 898 939 977 998 1031 1039 1061 1080 1095 1106 1128 1147 1193 1213 1268 1291 1324 1364 1375 1386 1399 1403 1409 1417 1419 1423 1431 1436 1441 1446 1454 1913 2558 2808 2831 2871 2883 2914 2956 2970 2979 2983 3012 3014 3014 3028 3039", "structure_Å": "C1 0.00 0.00 2.87; H2 0.00 -0.11 3.97; H3 -1.01 -0.20 2.48; H4 0.26 1.04 2.62; N5 1.01 -0.91 2.28; C6 2.32 -0.50 2.85; H7 2.26 -0.50 3.96; H8 2.56 0.51 2.50; H9 3.11 -1.19 2.54; C10 0.76 -2.29 2.79; H11 0.76 -2.24 3.90; H12 1.63 -2.90 2.49; C13 -0.55 -2.93 2.35; H14 0.07 -3.95 1.15; H15 -1.37 -2.22 2.29; N16 -0.94 -3.99 3.21; C17 -2.28 -4.49 3.02; H18 -3.00 -3.66 2.93; H19 -2.36 -5.10 2.07; H20 -2.56 -5.14 3.86; C21 0.02 -5.05 3.47; H22 0.11 -5.74 2.60; H23 -0.33 -5.64 4.33; H24 1.01 -4.65 3.70; Co(s) 1.09 -0.86 0.06; Co(s) -0.55 -3.20 0.00; Al(s) 0.30 -5.52 -0.09"}}, "notes": ["In RPBE the reactant lies above the free molecule at this structure, so that method's rates here mean little.", "No barrier was sought between the gas and its adsorbed state."], "run_times": ["a search for a fragment's poses with the learned potential PET-MAD (88 atoms): 593 s on 16 vCPUs (AMD EPYC).", "a search for a step's saddles with the learned potential PET-MAD (88 atoms): 528 s on 16 vCPUs (Intel Xeon).", "rev-vdW-DF2 search for a saddle and its ends in our DFT code, with the learned potential PET-MAD choosing the steps (88 atoms): 913 s on 16 vCPUs (Intel Xeon).", "rev-vdW-DF2 relaxation of a slab in our DFT code (64 atoms): 17 s on 16 vCPUs (AMD EPYC).", "rev-vdW-DF2 single point on a slab in our DFT code, with a search for lower electronic states, 3 runs (64 to 88 atoms): 11 to 342 s each on 16 vCPUs (AMD EPYC).", "r²SCAN+rVV10 single point on a slab in our DFT code, with a search for lower electronic states, 2 runs (64 to 88 atoms): 62 to 97 s each on 16 vCPUs (AMD EPYC, Intel Xeon).", "optB88-vdW single point on a slab in our DFT code, with a search for lower electronic states, 2 runs (64 to 88 atoms): 23 to 34 s each on 16 vCPUs (AMD EPYC).", "RPBE single point on a slab in our DFT code, with a search for lower electronic states, 2 runs (64 to 88 atoms): 15 to 21 s each on 16 vCPUs (AMD EPYC).", "searches for saddles and their ends with a learned potential, and not DFT (88 atoms): 23 s on one shared H100.", "rev-vdW-DF2 force constants of an adsorbate by finite differences in our DFT code, 4 runs (88 atoms): 333 to 950 s each on 16 vCPUs (AMD EPYC, Intel Xeon)."]}